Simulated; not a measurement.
{"formula": "Mg2CoH5", "space_group": "P4/nmm", "property": "dielectric response", "method": {"name": "r²SCAN perturbation theory, at 0 K", "program": "dft", "known_error": "In our tests against measurements, in r²SCAN, electronic permittivities over 5, in transition metals' compounds, were typically 16% too high (12 crystals), and static ones under 20 in those compounds were 13% off (10, mostly measured at room temperature)."}, "notes": ["In our tests on crystals that have gaps under 1.5 eV and no Pb or Bi, the electronic permittivity was up to 40% off.", "The indices and the reflectance, at normal incidence, hold well below the gap and above the vibrations, and the polarisability is by Clausius and Mossotti's relation. A single permittivity is a mean over directions, and the single index and the reflectance follow from the mean electronic permittivity. The principal indices are listed lowest first, and the birefringence is their spread.", "Tensors have x along a and y in the plane of a and b, and a Born tensor is that of the atom at its site's listed position, with a row for each direction of the field. An element's sites are numbered in the structure's order.", "The listed frequencies are harmonic, at Γ and transverse, with each degenerate set given once. Stability away from Γ wasn't calculated."], "caution": "Some of these results are doubtful; see the notes after them.", "structure": {"origin_choice": 2, "cell": {"a": 4.415, "c": 6.542}, "sites": [["Mg", "2a", 0.75, 0.25, 0], ["Mg", "2b", 0.75, 0.25, 0.5], ["Co", "2c", 0.25, 0.25, 0.2422], ["H", "2c", 0.25, 0.25, 0.0062], ["H", "8j", 0.0092, 0.0092, 0.2704]], "relaxed_in": "r²SCAN", "starting_structure": "a calculated one from the Materials Project"}, "values": {"static_permittivity": 17.7, "electronic_permittivity": 7.02, "ionic_permittivity": 10.7, "refractive_index": 2.65, "principal_refractive_indices": [2.517, 2.517, 2.895], "birefringence": 0.378, "reflectance_below_the_gap": 0.204, "electronic_polarisability_Å3_per_formula_unit": 10.2, "static_permittivity_tensor": [[16.2, 0, 0], [0, 16.2, 0], [0, 0, 20.7]], "electronic_permittivity_tensor": [[6.34, 0, 0], [0, 6.34, 0], [0, 0, 8.38]], "born_charges_e": [{"site": "Mg1", "mean": 2.19, "tensor": [[2.05, 0, 0], [0, 2.05, 0], [0, 0, 2.46]]}, {"site": "Mg2", "mean": 1.74, "tensor": [[1.87, 0, 0], [0, 1.87, 0], [0, 0, 1.48]]}, {"site": "Co", "mean": -2.85, "tensor": [[-2.34, 0, 0], [0, -2.34, 0], [0, 0, -3.89]]}, {"site": "H1", "mean": -0.47, "tensor": [[-0.24, 0, 0], [0, -0.24, 0], [0, 0, -0.92]]}, {"site": "H2", "mean": -0.15, "tensor": [[-0.34, -0.39, -0.03], [-0.39, -0.34, -0.03], [-0.03, -0.03, 0.22]]}], "infrared_active_frequencies_cm-1": [159, 207, 207, 354, 537, 778, 867, 953, 1771, 1852, 1971], "permittivity_that_each_adds": [0.0, 6.39, 3.97, 0.0, 0.0, 0.07, 0.07, 0.01, 0.06, 0.13, 0.0], "other_optical_frequencies_cm-1": [154, 161, 225, 242, 245, 258, 368, 380, 413, 533, 569, 762, 888, 956, 1097, 1099, 1778, 1853, 1947, 1949, 1961], "highest_polar_longitudinal_frequency_cm-1": 1971}, "ground_state": {"method": "r²SCAN", "program": "dft", "energy_above_hull_meV_per_atom": 0, "magnetic_order": "none"}, "notes_on_the_results": {"notes": ["The k-mesh may be coarse for the vibrations. It wasn't refined further, since a small error in their forces would change the static permittivity by under 4%.", "Of the 10.7 that the ions add to the mean permittivity, 6.39 comes from the vibration at 207 cm⁻¹ (kinetic energy 56% Mg and 42% Co) and 3.97 from that at 207 cm⁻¹ (57% Mg and 42% Co). The polar vibrations' mean frequency, weighted by what each adds and taken over inverse squares, is 210 cm⁻¹.", "The lowest optical vibration's kinetic energy is 100% Mg, and the highest one's 100% H.", "The structure's symmetry forbids piezoelectricity.", "The remaining notes are on the crystal's structure and ground state.", "In r²SCAN, a gap as narrow as this crystal's is often half the real one, or less."]}, "run_times": {"this_property": ["r²SCAN DFPT Γ-point phonons, permittivity and Born charges with their ground state (16 atoms, 108 k-points, further k-points of its own for the field's response): 25 s on 16 vCPUs (AMD EPYC)."]}}